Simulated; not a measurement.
{"step": "Ru(EtCp)2* → Ru(EtCp)* + (EtCp)*", "covered_by": "H*, 20 in the cell, or 11.8 a nm²", "abbreviations": {"EtCp": "ethylcyclopentadienyl, C7H9"}, "face": "Ru(10-15)", "about": "Part of a network of reactions for the thermal atomic layer deposition of Ru on itself. The slab was cut from the crystal at rev-vdW-DF2's lattice (a = 2.711, c = 4.276 Å), and is 7.2 Å thick, with its lowest 50% of atoms held. It has narrow (0001) terraces, between steps of both close-packed sorts. In rev-vdW-DF2's tests of this slab with Cl, CO and an adatom, a finer k-mesh than the energies' moved an energy of adsorption by up to 0.01 eV (0.6%), a wider cell (where the site was the same) by 0.01 eV (0.6%), and more held layers by 0.13 eV (7.0%), where the percentages are of those energies' mean size.", "method": "Plane-wave PAW DFT in our DFT code. rev-vdW-DF2 made the structures and vibrations, from starts that learned potentials proposed, and r²SCAN+rVV10, optB88-vdW and RPBE are single points on those structures. optB88-vdW is close kin to rev-vdW-DF2, so their agreement shows little. RPBE has no dispersion, so it binds large fragments too weakly, to the slab and to each other. A star marks what is adsorbed. Energies are electronic, with no zero-point energy unless they say so. PET-MAD ran with D3 dispersion. The slab is Ru100, with its lowest 50 atoms held, in a cell of 1.69 nm² by 25 Å, with a dipole correction. Its k-mesh is 2×2 shifted for structures and 2×2 shifted for energies, which are extrapolated from a Gaussian smearing of 0.2 eV. Each energy had a search for lower electronic states. rev-vdW-DF2's also tested for a magnet, and the other methods have spin only where it found one. In a bond or a structure the slab's atoms are marked (s) and the layer's (l), and z is from the slab's highest atom under the layer alone. Atoms count as bonded within 1.22 times the sum of their covalent radii plus 0.1 Å, and hollows of different stacking aren't told apart. Wavenumbers are with the slab held still, so by the reduced mass the stretch of a bond to one of its atoms is too low, by up to about half where that atom is much the lighter. The layer is held still too, so the stretch of a heavy atom's bond to one of its light atoms can be several times too low. The layer's copies are spectators, and whatever the equation names is added to them. Every structure has that same count, which stay whole on the slab but are arranged anew, and its energy is taken against the layer alone, as its own search arranged it, which needn't be the lowest way. What is added can squeeze the spectators into the rest of a small cell, which can cost more than on a wide face at this coverage. Only a metal atom that is added, bare or in a complex, may bond to spectators, and not if one of its ligands is their like. Any other bond to one counts as another species, and so as another step. Whether such a layer would form, or last at a process's temperature, isn't tested here. Each reactant and product is at its lowest found, in a cell of its own with the whole layer. But Ru(EtCp)2* was sought by landing the free molecule, so a lower form may lie behind a barrier. A path may pass through such a form, and the values still count from the given one.", "the_layer_alone_in_rev-vdW-DF2": {"copies_by_their_bonds": {"H to 3 Ru": 10, "H to 2 Ru": 10}}, "search": "The learned potential PET-MAD began 32 scans, tried tops in 112 further arrangements of the spectators, and refined the lowest. DFT tried 3 of its lowest paths, and a lower one may exist. Moves between sites, of the spectators too, are taken to be faster than the step.", "known_errors": ["Against 15 barriers of small molecules on Ru, Rh, Ir and NiAl, derived from measurements (three are those of functionals that match molecular beams, one of them RPBE), the mean absolute error was 0.41 eV (46% of the mean size) in rev-vdW-DF2, 0.50 (55%) in r²SCAN+rVV10, 0.35 (39%) in optB88-vdW and 0.16 (18%) in RPBE. On average rev-vdW-DF2 put the 7 from the gas 0.56 eV (77%) too low, the 5 splittings on the surface 0.29 eV (31%) too low and the 3 recombinations 0.28 eV (22%) too high. In rev-vdW-DF2, 29 differences between them of over 0.2 eV (0.87 on average) were 58% off, and 86% had the right sign. So rev-vdW-DF2 missed our pass mark (0.2 eV and 25%, with differences under 50% off and 85% right in sign). RPBE met it. Trends between faces are barely tested. No measured case had a halogen, a precursor or a large ligand, or was on Mo or a silicide.", "In all 26 whole reactions that were checked against tabulated enthalpies (of metal halides, carbonyls and RuO₄), all four methods put the way from the gaseous precursor to the film too far uphill, by a mean 1.6 to 1.9 eV a molecule (47% to 57% of the mean size). Their spread doesn't show this error, and how it's shared among the steps is unknown.", "That check is of clean faces. Among spectators only two values were checked, water's binding among O on Ru and CO's barrier to burning among O on Rh (with 0.44 of a layer, against the measured 0.5), and the mean absolute error was 0.18 eV (20% of the mean size) in rev-vdW-DF2, 0.33 (37%) in r²SCAN+rVV10, 0.18 (21%) in optB88-vdW and 0.27 (30%) in RPBE. These are too few for a pass.", "A lower arrangement may exist. A fragment that is no step's reactant has seldom had such a start.", "Of 161 random states and tops on covered faces, a search twice as long from another seed found one lower by over 0.1 eV for 29 (18%), by 1.12 eV at most, and only a higher one for 25. It found one for 1 of the 2 that had none.", "In 14 random cases with no spin in the narrower cells, VASP's r²SCAN+rVV10 gave the saddles' heights over their two ends within 0.008 eV of this program's on average (1.0% of their mean size), and 0.04 eV at worst."], "outcome": "The top is a saddle that was converged on DFT's forces, with a negative curvature along its mode. DFT relaxations from its two sides gave the structures before and after it. Those could stop at 0.05 eV/Å, so either may be a shelf and no true minimum.", "top_above_the_reactants_eV": {"covered": {"rev-vdW-DF2": 0.55, "r²SCAN+rVV10": 0.52, "optB88-vdW": 0.54, "RPBE": 0.53, "range": "0.03 eV, 6% of their mean size (0.03 eV without RPBE)"}, "clean": {"rev-vdW-DF2": 0.05, "r²SCAN+rVV10": 0.08, "optB88-vdW": 0.0, "RPBE": 0.0}}, "top_above_the_free_molecule_eV": {"covered": {"rev-vdW-DF2": -1.27, "r²SCAN+rVV10": -1.73, "optB88-vdW": -1.06, "RPBE": 2.06, "range": "3.79 eV, 248% of their mean size (0.67 eV without RPBE)", "signs": "differ, but only by RPBE's"}, "clean": {"rev-vdW-DF2": -3.02, "r²SCAN+rVV10": -3.56, "optB88-vdW": -2.86, "RPBE": 0.29}}, "rise_of_the_top_from_the_clean_face_eV": {"rev-vdW-DF2": 1.75, "r²SCAN+rVV10": 1.84, "optB88-vdW": 1.8, "RPBE": 1.77, "range": "0.09 eV, 5% of their mean size (0.09 eV without RPBE)", "signs": "agree"}, "entrance": "PET-MAD pressed the molecule through the layer onto the slab and lifted it off in several ways, and DFT relaxed only the highest point of the lowest one or two, with the height of its centre held and springs that keep its bonds from stretching far, which can raise it. A point whose layer then moved by over 0.8 Å is passed over, so the easiest way in may be lower. It lay 3.5 Å from the slab, and at -0.28 eV against the free molecule in rev-vdW-DF2. So no clear barrier over the gas was seen, but the potential may hide one further in.", "rates": {"about": "By transition-state theory, at kT/h over the highest in free energy of the top and the two sides, with no tunnelling, diffusion or count of equivalent paths. Where two fragments meet, a constant is per site, and is to be multiplied by both coverages. The adsorbate's atoms vibrate harmonically on a rigid slab, with imaginary modes and those under 50 cm⁻¹ raised to that, which understates the entropy of what is loosely bound. They leave out the layer's own vibrations and the entropy of its arrangements. The products apart have no energy here, so no rise to them is counted.", "°C": [200, 300, 400], "forward": {"rev-vdW-DF2_zero_point_change_to_the_top_eV": -0.02, "rev-vdW-DF2_prefactor_over_the_top_at_300_°C_per_s": "6.9e+12", "log10_rate_constant_per_s": {"rev-vdW-DF2": [7.1, 8.2, 8.9], "r²SCAN+rVV10": [7.4, 8.4, 9.1], "optB88-vdW": [7.2, 8.2, 9.0], "RPBE": [7.4, 8.4, 9.1], "range": [0.3, 0.2, 0.2], "range_without_RPBE": [0.3, 0.2, 0.2]}}, "from_the_gas": {"about": "Of an ideal gas that is trapped at every collision, and then either leaves or takes this step, on 15 sites a nm². It assumes a free way to where the path begins, which may be a ready hole in the layer, so the real chance may be orders of magnitude lower.", "collisions_per_site_and_s_at_10_Pa": [4800.0, 4300.0, 4000.0], "log10_chance_per_collision_if_the_way_in_is_free": {"rev-vdW-DF2": [0.0, 0.0, 0.0], "r²SCAN+rVV10": [0.0, 0.0, 0.0], "optB88-vdW": [0.0, 0.0, 0.0], "RPBE": [-27.2, -23.4, -20.7], "range": [27.2, 23.4, 20.7], "range_without_RPBE": [0.0, 0.0, 0.0]}}}, "in_rev-vdW-DF2": {"apart": {"Ru(EtCp)2*": "Ru to 5 Ru; C to 1 Ru (×2); C to 2 Ru (×2); H to 1 Ru"}, "along_the_path": {"before": {"eV_against_the_top_on_the_structures_mesh": -0.43, "parting_Ru1–C28_Å": 2.19, "bonded": "Ru to 5 Ru; C to 1 Ru (×2); C to 2 Ru (×2); H to 1 Ru"}, "top": {"eV_against_the_top_on_the_structures_mesh": 0.0, "parting_Ru1–C28_Å": 3.18, "bonded": "Ru to 4 Ru; C to 1 Ru (×3); C to 2 Ru (×2)"}, "after": {"eV_against_the_top_on_the_structures_mesh": -1.65, "parting_Ru1–C28_Å": 4.36, "bonded": "Ru to 5 Ru; C to 1 Ru (×4); C to 3 Ru; H to 1 Ru"}}, "at_the_top": {"bonds_to_the_slab_Å": {"Ru1–Ru(s)": [2.48, 2.49, 2.81, 3.15], "C25–Ru(s)": [2.19], "C26–Ru(s)": [2.38, 2.43], "C28–Ru(s)": [2.28], "C30–Ru(s)": [2.23, 2.39], "C32–Ru(s)": [2.25]}, "own_bonds_Å": {"C2–C6": 1.52, "Ru1–C9": 2.37, "C6–C9": 1.49, "Ru1–C10": 2.25, "C9–C10": 1.44, "Ru1–C12": 2.25, "C10–C12": 1.44, "Ru1–C14": 2.25, "C12–C14": 1.42, "Ru1–C16": 2.3, "C9–C16": 1.42, "C14–C16": 1.44, "C18–C22": 1.54, "C22–C25": 1.52, "C25–C26": 1.47, "C26–C28": 1.49, "C28–C30": 1.46, "C25–C32": 1.48, "C30–C32": 1.46}, "bader_charge_e": -0.29, "bader_charges_e": {"Ru1": 0.31, "C2": 0.03, "C6": 0.06, "C9": -0.05, "C10": -0.11, "C12": -0.1, "C14": -0.1, "C16": -0.11, "C18": 0.03, "C22": 0.07, "C25": -0.1, "C26": -0.18, "C28": -0.12, "C30": -0.2, "C32": -0.12}, "work_function_eV": {"the_layer_alone": 5.53, "with_it": 4.17}, "wavenumbers_cm-1": "26i 38 66 82 90 101 107 124 131 135 160 169 185 201 205 215 249 266 295 314 327 329 353 396 420 512 545 552 565 618 651 657 730 737 765 776 783 785 798 815 841 853 874 893 898 928 931 969 972 997 1002 1018 1024 1031 1038 1042 1053 1104 1164 1184 1196 1198 1222 1236 1257 1272 1289 1293 1311 1341 1353 1357 1359 1365 1381 1413 1439 1443 1448 1451 1470 2663 2709 2897 2939 2940 2947 2960 2969 3002 3005 3014 3017 3049 3095 3128 3134 3151 3156", "to_the_nearest_spectators_Å": ["H7–H(l) 2.01", "H31–H(l) 2.09", "H31–H(l) 2.38"], "structure_Å": "Ru1 0.00 0.00 0.91; C2 -2.44 -2.65 3.73; H3 -2.91 -3.64 3.78; H4 -3.18 -1.95 3.31; H5 -2.19 -2.33 4.76; C6 -1.19 -2.71 2.85; H7 -1.50 -3.06 1.84; H8 -0.50 -3.50 3.20; C9 -0.44 -1.43 2.74; C10 0.96 -1.29 2.47; H11 1.64 -2.11 2.24; C12 1.34 0.07 2.71; H13 2.36 0.47 2.71; C14 0.15 0.80 3.01; H15 0.10 1.85 3.27; C16 -0.94 -0.13 3.00; H17 -1.98 0.11 3.23; C18 -2.34 5.07 4.06; H19 -3.41 4.84 3.98; H20 -1.81 4.13 4.28; H21 -2.21 5.75 4.92; C22 -1.80 5.72 2.78; H23 -0.74 5.98 2.91; H24 -2.33 6.67 2.58; C25 -1.96 4.81 1.57; C26 -1.13 3.60 1.44; H27 -0.33 3.46 2.18; C28 -2.03 2.44 1.16; H29 -1.85 1.55 1.76; C30 -3.39 2.95 1.14; H31 -4.19 2.39 1.71; C32 -3.34 4.41 1.21; H33 -4.18 4.98 1.62; Ru(s) 0.16 1.16 -1.65; Ru(s) 1.41 -1.20 -1.64; Ru(s) -1.22 -1.13 -0.93; Ru(s) 2.19 0.73 -0.03; Ru(s) -0.54 5.41 0.02; Ru(s) 0.76 3.06 0.02; Ru(s) -2.36 1.36 -0.82; Ru(s) -3.76 3.77 -0.90; Ru(s) -4.91 1.53 -0.05; H(l) -2.16 -4.71 0.92; H(l) -6.10 2.47 0.89; H(l) -4.57 0.14 1.04"}}, "notes": ["In RPBE the reactant lies above the free molecule at this structure, so barriers and rates from that state mean little there."], "doubts": ["Some of these results are doubtful; see the notes after them."], "notes_on_the_results": {"doubts": ["Ru(EtCp)2* has a ring that lies on the surface, and holds its Ru by only one carbon, so it's well on the way to splitting.", "In rev-vdW-DF2 1 of 6 starts of Ru(EtCp)2* didn't stay as they were. The lowest of those became Ru(EtCp)* + (EtCp)*, 0.60 eV below the given state, which may be short-lived.", "Ru(EtCp)2* on the clean face has a ring that lies on the slab, and holds its Ru by only one carbon, so it's well on the way to splitting."]}, "run_times": ["a search for a fragment's layers with the learned potential PET-MAD (140 atoms): 1,670 s on 16 vCPUs (AMD EPYC).", "anneals by molecular dynamics, and relaxations with a learned potential, and not DFT (120 atoms): 63 s on one shared H100.", "relaxations with a learned potential, and not DFT (120 atoms): 1 s on one shared H100.", "rev-vdW-DF2 relaxation of a slab in our DFT code, 4 runs (120 atoms): 158 to 213 s each on 16 vCPUs (AMD EPYC).", "rev-vdW-DF2 single point on a slab in our DFT code, with a search for lower electronic states, 4 runs (120 to 153 atoms): 68 to 874 s each on 16 vCPUs (AMD EPYC, Intel Xeon).", "a search for a fragment's poses with the learned potential PET-MAD (133 atoms): 1,521 s on 16 vCPUs (AMD EPYC).", "a search for a step's saddles with the learned potential PET-MAD, 2 runs (133 to 153 atoms): 1,753 to 3,556 s each on 16 vCPUs (AMD EPYC, Intel Xeon).", "a search for a fragment's poses among spectators with the learned potential PET-MAD (153 atoms): 1,618 s on 16 vCPUs (AMD EPYC).", "rev-vdW-DF2 search for a saddle and its ends in our DFT code, with the learned potential PET-MAD choosing the steps (153 atoms): 3,463 s on 16 vCPUs (Intel Xeon).", "r²SCAN+rVV10 single point on a slab in our DFT code, with a search for lower electronic states, 2 runs (120 to 153 atoms): 395 to 465 s each on 16 vCPUs (AMD EPYC, Intel Xeon).", "optB88-vdW single point on a slab in our DFT code, with a search for lower electronic states, 2 runs (120 to 153 atoms): 85 to 163 s each on 16 vCPUs (AMD EPYC, Intel Xeon).", "RPBE single point on a slab in our DFT code, with a search for lower electronic states, 2 runs (120 to 153 atoms): 56 to 63 s each on 16 vCPUs (AMD EPYC).", "rev-vdW-DF2 force constants of an adsorbate by finite differences in our DFT code, 6 runs (153 atoms): 1,056 to 3,278 s each on 16 vCPUs (AMD EPYC, Intel Xeon)."]}